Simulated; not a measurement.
{"formula": "SrNb8O14", "space_group": "Pbam", "property": "barrier to an ion's migration", "of": {"ion": "Sr", "charge": 2, "mechanism": "vacancy", "path": "the easiest"}, "method": {"name": "a search for hops in the learned potential PET-MAD, which gave no path to be calculated in r²SCAN", "program": "UPET 0.3.1 and ASE 3.30", "known_error": "For doubly charged ions in crystals without moments we have compared only four barriers with measurements, which plain r²SCAN missed by 0.1 to 0.3 eV, three of them too low."}, "notes": ["The search ran in the learned potential PET-MAD, in a supercell of 92 atoms that repeats every 11.0 Å, with the crystal's lattice held. The potential has no notion of charge.", "Every barrier, place, length and energy here, but the perfect crystal's, comes from structures that the learned potential relaxed and DFT didn't.", "Within one search, any second potential only recalculates the energies, with no atom moved, and its figures aren't given here."], "caution": "The crystal's structure or ground state is in some doubt; see the notes after the results.", "values": {"barrier_eV": null}, "structure": {"cell": {"a": 9.255, "b": 10.281, "c": 5.949}, "sites": [["Sr", "2a", 0, 0, 0], ["Nb", "4g", 0.1195, 0.335, 0], ["Nb", "4h", 0.117, 0.8371, 0.5], ["Nb", "8i", 0.1253, 0.5767, 0.2313], ["O", "2b", 0, 0, 0.5], ["O", "2d", 0, 0.5, 0.5], ["O", "4g", 0.2365, 0.1514, 0], ["O", "4h", 0.233, 0.6802, 0.5], ["O", "8i", 0.0057, 0.7537, 0.2466], ["O", "8i", 0.2393, 0.9136, 0.2468]], "relaxed_in": "r²SCAN", "starting_structure": "a measured one from the Crystallography Open Database"}, "ground_state": {"method": "r²SCAN", "program": "dft", "energy_above_hull_meV_per_atom": 0, "magnetic_order": "none"}, "notes_on_the_results": {"notes": ["No barrier is given, since the search in the learned potential found no path through the crystal among the hops of up to 8.5 Å that it screened. It dropped 2 of those, for lying over about 5 eV halfway or for sliding to another resting place. Longer hops weren't tried.", "The remaining notes are on the crystal's structure and ground state.", "In r²SCAN, a gap as narrow as this crystal's is often half the real one, or less."]}, "run_times": {"this_property": ["The learned potential PET-MAD, relaxations and nudged elastic bands for a vacancy's hops, then single points of the smaller cell in PET-OMat (91 atoms, minima and saddles relaxed again with 275 atoms): 2.8 min on 16 vCPUs (AMD EPYC)."]}}